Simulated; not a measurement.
{"formula": "HoOs2Si2", "space_group": "I4/mmm", "property": "Mössbauer parameters", "of": {"nucleus": "189Os"}, "method": {"name": "r²SCAN", "program": "our DFT code", "known_error": "These runs use's own PAW data, which differ from the ground state's."}, "notes": ["The parameters are for atoms at rest. Velocities are for the γ ray of 36.2 keV. The coupling is eQVzz, for the ground level's tabulated quadrupole moment Q of +860 mb (Stone, IAEA, INDC(NDS)-0833, 2021).", "The isomer shift is against a source of ¹⁸⁹Ir, from the density at the nucleus by a straight line that is fitted to the measured shifts of 5 sites. So few sites, none of them in an alloy, make the known error itself unsure, and three of them are complex ions, which we calculated in salts of our own choice. We haven't compared this nucleus's calculated couplings with measured ones. Any hyperfine field from the 4f moments of Ho is left out.", "Spin–orbit coupling is left out, which can move the gradients at and beside Os. In our tests it moved some heavy elements' by next to nothing, and Bi's in Bi₂Se₃ by over half.", "The remaining notes are on the crystal's structure and ground state.", "Ho is calculated as trivalent, with its 4f electrons held in the core, so their moment and levels are left out. Its PAW file is pslibrary's, regenerated with an added f projector that was set by agreement with VASP.", "The ground state's values with spin–orbit coupling are our DFT code's without it, plus the changes that VASP finds in r²SCAN, since our DFT code can't add it with our PAW files that hold 4f electrons in the core."], "values": {"sites": {"Os": {"isomer_shift_mm_per_s": 0.17, "quadrupole_coupling_mm_per_s": 12.77, "Vzz_1e21_V_per_m2": 17.9, "asymmetry": 0, "Vzz_axis": "along c"}}}, "structure": {"cell": {"a": 4.154, "c": 9.572}, "sites": [["Ho", "2a", 0, 0, 0], ["Os", "4d", 0, 0.5, 0.25], ["Si", "4e", 0, 0, 0.3714]], "relaxed_in": "r²SCAN", "starting_structure": "a measured one from the Crystallography Open Database"}, "ground_state": {"method": "r²SCAN", "program": "our DFT code", "energy_above_hull_meV_per_atom": 0, "magnetic_order_without_4f_moments": "none"}, "notes_on_the_results": {"notes": ["By Löwdin's projections in our DFT code, Os's d orbitals hold 7.28 electrons, and dxy + dx²−y² − (dxz + dyz)/2 − dz² is −0.18, with z along the axis of Vzz. These counts move charge from anions to cations, so they compare only between sites with like neighbours, and to about 0.03 electron. A positive imbalance makes Vzz more positive, but uneven p orbitals, which aren't counted, often outweigh it."]}, "run_times": {"this_property": ["Our DFT code, r²SCAN single point with electric field gradients (5 atoms, 4,800 k-points): 23 s on 4 vCPUs (Intel Xeon).", "Our DFT code, r²SCAN single point with electric field gradients on a coarser k-mesh as a check (5 atoms, 2,304 k-points): 9 s on 4 vCPUs (AMD EPYC).", "Our DFT code, r²SCAN single point (5 atoms, 1,152 k-points): 10 s on 4 vCPUs (AMD EPYC).", "Together these used 2.8 vCPU-minutes."]}}